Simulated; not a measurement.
{"material": "PbZrO₃/SrZr₀.₇₅Ti₀.₂₅O₃ on SrZr₀.₇₅Ti₀.₂₅O₃(001)", "family": "junctions of perovskite oxides", "design": {"substrate": "SrZr0.75Ti0.25O3", "face": "001", "first": "PbZrO3", "second": "SrZr0.75Ti0.25O3"}, "junction": "PbZrO₃/SrZr₀.₇₅Ti₀.₂₅O₃ on SrZr₀.₇₅Ti₀.₂₅O₃(001)", "structure": "perovskite", "substrate": "SrZr₀.₇₅Ti₀.₂₅O₃", "face": "(001)", "method": {"program": "dft", "version": "0.2.0 for most permittivities and relaxations of superlattices", "settings": "PAW at 520 eV. Each layer is relaxed in r²SCAN as a strained bulk crystal. Its band edges are those of a dielectric-dependent hybrid, which is PBE0 with its share of exact exchange set once to the inverse of the layer's electronic permittivity in r²SCAN. r²SCAN adds the shifts from a finer k-mesh and from spin–orbit coupling. The potentials at the atoms of an r²SCAN superlattice line up the two layers, whose middles are held while the interfaces relax, and the barriers are the mean of its two interfaces'."}, "check_against_measurements": {"summary": "The barrier for holes was compared with five measured junctions (Schafranek et al., 2011; Treske et al., 2015; Baniecki et al., 2017; Kim et al., 2019; Hoffmann et al., 2026), which are too few for a verdict. Two of the five are photoemission values that their authors think 0.3 and 0.4 eV too small, and two more junctions were left out since laboratories disagree. Its mean error was 0.58 eV in a value, more than the measured values' mean size of 0.34 eV, and 0.43 eV in a change between two junctions, which beats predicting no change (0.73 eV) only through one of the five. Two barriers calculated as 1.1 eV were measured as 0.16 and 0.30 eV, and one calculated as −0.54 eV as 0.15 eV. HSE06, which hadn't been chosen beforehand, did better on the same five, with 0.37 eV in a value and 0.16 eV in a change. The barrier for electrons did worse than predicting no change, with a mean error of 1.2 eV on six junctions, whose values were derived from valence offsets and gaps, or from tunnelling fits that their authors call underestimates (Kim et al., 2017 and 2019; Cho et al., 2021). Alloys and the gaps are unchecked.", "properties": {"barrier for holes": {"bar": "missed, with too few cases, an error in a change of 0.43 eV, against a bar of 0.35 and 0.73 for predicting no change, and an error in a value of 0.58 eV, against a bar of 0.17", "least_change_taken_as_resolved": "0.75 eV"}}, "failed": {"barrier for electrons": "an error in a change of 0.83 eV, against a bar of 0.13 and 0.27 for predicting no change"}}, "warnings": "An alloy is one small ordered cell, the interfaces are undoped, and the atoms don't vibrate. Whether a layer could be grown, or would relax its strain, separate or take another structure, is untested. Each bulk layer keeps a centre of inversion, so a ferroelectric is calculated unpolarised. The superlattice's free planes can polarise. In five junctions with a titanate, barring their moves in the plane changed the r²SCAN line-up by up to 0.05 eV. Relaxed in the DFT code's r²SCAN, eleven alloys' lattice constants lay from 0.1% below to 0.8% above the interpolated ones, so an alloy's strains can be out by that much. Two B cations in equal amounts are in rock-salt order, whose gap may be far from a random alloy's. The layers share an AO plane at one interface and a BO₂ plane at the other, and the barriers are the mean of the two. Those planes leave no charge even where the cations' valences differ, so any electron gas is left out.", "definitions": "The barrier for electrons is the second layer's conduction edge less the first's, and that for holes is the first's valence edge less the second's. Of the four methods, the last is the result, and the only one that the check against measurements speaks of. The substrate only sets the lattice in the plane. Strain is positive under tension, against a lattice that in an alloy is interpolated linearly between calculated ones.", "barriers_from_the_first_layer_into_the_second_eV": {"r²SCAN": {"electrons": -0.56, "holes": 0.579}, "HSE06": {"electrons": -0.291, "holes": 0.864}, "dielectric-dependent hybrid": {"electrons": -0.158, "holes": 1.076}, "that hybrid with spin–orbit coupling": {"electrons": 0.21, "holes": 1.07}}, "calculated_alignment": "straddling (type I)", "layers": [{"material": "PbZrO₃", "is_an_ordered_model_of_an_alloy": false, "strains_along_the_cell_vectors_in_the_plane_percent": [-1.81, -1.81], "principal_strains_in_the_plane_percent": [-1.81, -1.81], "strain_along_the_growth_percent": 1.71, "mean_bonds_A": {"Zr–O": 2.098}, "mean_B_O_B_angles_degrees": {"in the plane": 154.6, "across the plane": 160.6}, "electronic_permittivity_r2scan": 5.94, "share_of_exact_exchange": 0.168, "orbitals_of_the_edges_r2scan": {"valence": {"O 2p": 0.757, "Pb 6s": 0.235}, "conduction": {"O 2s": 0.145, "O 2p": 0.089, "Zr 4s": 0.011, "Zr 5s": 0.012, "Zr 4d": 0.055, "Pb 6p": 0.686}}, "gap_eV": {"r²SCAN": 3.102, "HSE06": 3.667, "dielectric-dependent hybrid": 3.791, "that hybrid with spin–orbit coupling": 3.429}, "structure_before_relaxing_A": {"symbols": ["O", "O", "O", "O", "O", "O", "O", "O", "O", "O", "O", "O", "Zr", "Zr", "Zr", "Zr", "Pb", "Pb", "Pb", "Pb"], "cell": [[5.74, 0.0, 0.0], [0.0, 5.74, 0.0], [0.0, 0.0, 8.358264]], "positions": [[1.2915, 1.5785, -0.208969], [4.1615, 1.2915, 0.208969], [1.5785, 4.4485, -0.208969], [4.4485, 4.1615, 0.208969], [0.286983, 0.0, 2.089566], [2.583017, 2.87, 2.089566], [1.2915, 1.5785, 4.388101], [4.1615, 1.2915, 3.970163], [1.5785, 4.4485, 4.388101], [4.4485, 4.1615, 3.970163], [-0.286983, 0.0, 6.268698], [3.156983, 2.87, 6.268698], [0.0, 0.0, 0.0], [2.87, 2.87, 0.0], [0.0, 0.0, 4.179132], [2.87, 2.87, 4.179132], [2.87, 0.0, 2.089566], [0.0, 2.87, 2.089566], [2.87, 0.0, 6.268698], [0.0, 2.87, 6.268698]]}, "structure_after_relaxing_A": {"symbols": ["O", "O", "O", "O", "O", "O", "O", "O", "O", "O", "O", "O", "Zr", "Zr", "Zr", "Zr", "Pb", "Pb", "Pb", "Pb"], "cell": [[5.74, 0.0, 0.0], [0.0, 5.74, 0.0], [0.0, 0.0, 8.408068]], "positions": [[1.163727, 1.704465, 8.158595], [4.033727, 1.165535, 0.249472], [1.706273, 4.574465, 8.158595], [4.576273, 4.035535, 0.249472], [0.354771, 0.05165, 2.102017], [2.515229, 2.92165, 2.102017], [1.163727, 1.704465, 4.453506], [4.033727, 1.165535, 3.954561], [1.706273, 4.574465, 4.453506], [4.576273, 4.035535, 3.954561], [5.385229, -0.05165, 6.306051], [3.224771, 2.81835, 6.306051], [0.0, 0.0, 0.0], [2.87, 2.87, 0.0], [0.0, 0.0, 4.204034], [2.87, 2.87, 4.204034], [2.860022, -0.101539, 2.102017], [0.009978, 2.768461, 2.102017], [2.879978, 0.101539, 6.306051], [-0.009978, 2.971539, 6.306051]]}}, {"material": "SrZr₀.₇₅Ti₀.₂₅O₃", "is_an_ordered_model_of_an_alloy": true, "strains_along_the_cell_vectors_in_the_plane_percent": [0.0, 0.0], "principal_strains_in_the_plane_percent": [0.0, 0.0], "strain_along_the_growth_percent": 0.22, "mean_bonds_A": {"Zr–O": 2.091, "Ti–O": 1.988}, "mean_B_O_B_angles_degrees": {"in the plane": 159.2, "across the plane": 160.1}, "electronic_permittivity_r2scan": 4.54, "share_of_exact_exchange": 0.22, "orbitals_of_the_edges_r2scan": {"valence": {"O 2p": 0.988}, "conduction": {"O 2p": 0.02, "Zr 4d": 0.267, "Ti 3d": 0.71}}, "gap_eV": {"r²SCAN": 3.121, "HSE06": 4.24, "dielectric-dependent hybrid": 4.709, "that hybrid with spin–orbit coupling": 4.709}, "structure_before_relaxing_A": {"symbols": ["O", "O", "O", "O", "O", "O", "O", "O", "O", "O", "O", "O", "Zr", "Zr", "Zr", "Ti", "Sr", "Sr", "Sr", "Sr"], "cell": [[5.74, 0.0, 0.0], [0.0, 5.74, 0.0], [0.0, 0.0, 8.118]], "positions": [[1.2915, 1.5785, -0.20294], [4.1615, 1.2915, 0.20294], [1.5785, 4.4485, -0.20294], [4.4485, 4.1615, 0.20294], [0.287015, 0.0, 2.0295], [2.582985, 2.87, 2.0295], [1.2915, 1.5785, 4.26194], [4.1615, 1.2915, 3.85606], [1.5785, 4.4485, 4.26194], [4.4485, 4.1615, 3.85606], [-0.287015, 0.0, 6.0885], [3.157015, 2.87, 6.0885], [0.0, 0.0, 0.0], [2.87, 2.87, 0.0], [0.0, 0.0, 4.059], [2.87, 2.87, 4.059], [2.87, 0.0, 2.0295], [0.0, 2.87, 2.0295], [2.87, 0.0, 6.0885], [0.0, 2.87, 6.0885]]}, "structure_after_relaxing_A": {"symbols": ["O", "O", "O", "O", "O", "O", "O", "O", "O", "O", "O", "O", "Zr", "Zr", "Zr", "Ti", "Sr", "Sr", "Sr", "Sr"], "cell": [[5.74, 0.0, 0.0], [0.0, 5.74, 0.0], [0.004928, -0.007831, 8.13582]], "positions": [[1.168527, 1.702457, 7.86265], [4.029451, 1.162647, 0.252846], [1.715476, 4.569523, 7.882974], [4.576401, 4.029713, 0.273171], [0.368692, 0.081164, 2.043304], [2.538796, 2.919662, 2.109169], [1.389198, 1.566877, 4.318654], [4.17148, 1.378962, 3.830915], [1.573448, 4.353207, 4.304905], [4.35573, 4.165292, 3.817166], [5.376236, -0.088995, 6.092516], [3.206132, 2.812507, 6.026651], [-0.0, 0.0, 0.0], [2.87, 2.87, 0.0], [0.002464, -0.003915, 4.06791], [2.872464, 2.866085, 4.06791], [2.885727, -0.129159, 2.097821], [-0.011558, 2.75619, 2.10105], [2.8592, 0.121328, 6.038], [0.016486, 2.975979, 6.034771]]}}], "superlattice": {"thicknesses_A": {"PbZrO₃": 23.1, "SrZr₀.₇₅Ti₀.₂₅O₃": 26.4}, "atoms_held": [1, 3, 6, 8, 11, 14, 17, 20, 23, 26, 29, 31, 34, 36, 39, 42, 45, 48, 51, 53, 56, 59, 63, 66, 70, 73, 76, 79, 82, 85, 89, 92, 95, 98, 102, 105, 108, 111, 115, 118], "structure_before_relaxing_A": {"symbols": ["O", "O", "O", "O", "O", "O", "O", "O", "O", "O", "O", "O", "O", "O", "O", "O", "O", "O", "O", "O", "O", "O", "O", "O", "O", "O", "O", "O", "O", "O", "O", "O", "O", "Zr", "Zr", "Zr", "Zr", "Zr", "Zr", "Zr", "Zr", "Zr", "Zr", "Zr", "Pb", "Pb", "Pb", "Pb", "Pb", "Pb", "Pb", "Pb", "Pb", "Pb", "Pb", "O", "O", "O", "O", "O", "O", "O", "O", "O", "O", "O", "O", "O", "O", "O", "O", "O", "O", "O", "O", "O", "O", "O", "O", "O", "O", "O", "O", "O", "O", "O", "O", "O", "O", "O", "O", "O", "O", "O", "Zr", "Zr", "Zr", "Zr", "Zr", "Zr", "Zr", "Zr", "Zr", "Zr", "Ti", "Ti", "Ti", "Sr", "Sr", "Sr", "Sr", "Sr", "Sr", "Sr", "Sr", "Sr", "Sr", "Sr", "Sr", "Sr"], "cell": [[5.74, 0.0, 0.0], [0.0, 5.74, 0.0], [0.016016, -0.025451, 49.563602]], "positions": [[1.179743, 1.679014, 49.314129], [1.163727, 1.704465, 8.158595], [1.163727, 1.704465, 16.566663], [4.033727, 1.165535, 8.65754], [4.033727, 1.165535, 17.065608], [1.722289, 4.549014, 49.314129], [1.706273, 4.574465, 8.158595], [1.706273, 4.574465, 16.566663], [4.576273, 4.035535, 8.65754], [4.576273, 4.035535, 17.065608], [0.354771, 0.05165, 2.102017], [0.354771, 0.05165, 10.510085], [0.354771, 0.05165, 18.918153], [2.515229, 2.92165, 2.102017], [2.515229, 2.92165, 10.510085], [2.515229, 2.92165, 18.918153], [1.163727, 1.704465, 4.453506], [1.163727, 1.704465, 12.861574], [1.163727, 1.704465, 21.269642], [4.033727, 1.165535, 3.954561], [4.033727, 1.165535, 12.362629], [4.033727, 1.165535, 20.770697], [1.706273, 4.574465, 4.453506], [1.706273, 4.574465, 12.861574], [1.706273, 4.574465, 21.269642], [4.576273, 4.035535, 3.954561], [4.576273, 4.035535, 12.362629], [4.576273, 4.035535, 20.770697], [5.385229, 5.68835, 6.306051], [5.385229, 5.68835, 14.714119], [3.224771, 2.81835, 6.306051], [3.224771, 2.81835, 14.714119], [3.224771, 2.81835, 23.122187], [0.0, 0.0, 0.0], [5.74, 0.0, 8.408068], [5.74, 0.0, 16.816136], [2.87, 2.87, 8.408068], [2.87, 2.87, 16.816136], [5.74, 0.0, 4.204034], [5.74, 0.0, 12.612102], [5.74, 0.0, 21.02017], [2.87, 2.87, 4.204034], [2.87, 2.87, 12.612102], [2.87, 2.87, 21.02017], [2.860022, 5.638461, 2.102017], [2.860022, 5.638461, 10.510085], [2.860022, 5.638461, 18.918153], [0.009978, 2.768461, 2.102017], [0.009978, 2.768461, 10.510085], [0.009978, 2.768461, 18.918153], [2.879978, 0.101539, 6.306051], [2.879978, 0.101539, 14.714119], [5.730022, 2.971539, 6.306051], [5.730022, 2.971539, 14.714119], [5.730022, 2.971539, 23.122187], [1.164831, 1.70833, 24.882972], [1.169759, 1.700499, 33.018792], [1.174687, 1.692668, 41.154612], [4.030683, 1.160689, 25.408988], [4.035611, 1.152858, 33.544808], [4.040539, 1.145027, 41.680628], [4.029451, 1.162647, 0.252846], [1.71178, 4.575396, 24.903296], [1.716708, 4.567565, 33.039116], [1.721636, 4.559734, 41.174936], [4.577633, 4.027755, 25.429313], [4.582561, 4.019924, 33.565133], [4.587489, 4.012093, 41.700953], [4.576401, 4.029713, 0.273171], [0.369924, 0.079206, 27.199446], [0.374852, 0.071375, 35.335266], [0.37978, 0.063544, 43.471086], [2.540028, 2.917704, 27.265311], [2.544956, 2.909873, 35.401131], [2.549884, 2.902042, 43.536951], [1.39043, 1.564919, 29.474796], [1.395358, 1.557088, 37.610616], [1.400286, 1.549257, 45.746436], [4.172712, 1.377004, 28.987057], [4.17764, 1.369173, 37.122877], [4.182568, 1.361342, 45.258697], [1.57468, 4.351249, 29.461047], [1.579608, 4.343418, 37.596867], [1.584536, 4.335587, 45.732687], [4.356962, 4.163334, 28.973308], [4.36189, 4.155503, 37.109128], [4.366818, 4.147672, 45.244948], [5.37254, 5.656878, 23.112838], [5.377468, 5.649047, 31.248658], [5.382396, 5.641216, 39.384478], [5.387324, 5.633385, 47.520298], [3.207364, 2.810549, 31.182793], [3.212292, 2.802718, 39.318613], [3.21722, 2.794887, 47.454433], [5.741232, -0.001958, 25.156142], [5.74616, -0.009789, 33.291962], [5.751088, -0.01762, 41.427782], [2.871232, 2.868042, 25.156142], [2.87616, 2.860211, 33.291962], [2.881088, 2.85238, 41.427782], [2.87, 2.87, -0.0], [5.743696, -0.005873, 29.224052], [5.748624, -0.013704, 37.359872], [5.753552, -0.021535, 45.495692], [2.873696, 2.864127, 29.224052], [2.878624, 2.856296, 37.359872], [2.883552, 2.848465, 45.495692], [2.886959, 5.608883, 27.253963], [2.891887, 5.601052, 35.389783], [2.896815, 5.593221, 43.525603], [5.729674, 2.754232, 27.257192], [5.734602, 2.746401, 35.393012], [5.73953, 2.73857, 43.528832], [2.855504, 0.127201, 23.058322], [2.860432, 0.11937, 31.194142], [2.86536, 0.111539, 39.329962], [2.870288, 0.103708, 47.465782], [0.017718, 2.974021, 31.190913], [0.022646, 2.96619, 39.326733], [0.027574, 2.958359, 47.462553]]}, "structure_after_relaxing_A": {"symbols": ["O", "O", "O", "O", "O", "O", "O", "O", "O", "O", "O", "O", "O", "O", "O", "O", "O", "O", "O", "O", "O", "O", "O", "O", "O", "O", "O", "O", "O", "O", "O", "O", "O", "Zr", "Zr", "Zr", "Zr", "Zr", "Zr", "Zr", "Zr", "Zr", "Zr", "Zr", "Pb", "Pb", "Pb", "Pb", "Pb", "Pb", "Pb", "Pb", "Pb", "Pb", "Pb", "O", "O", "O", "O", "O", "O", "O", "O", "O", "O", "O", "O", "O", "O", "O", "O", "O", "O", "O", "O", "O", "O", "O", "O", "O", "O", "O", "O", "O", "O", "O", "O", "O", "O", "O", "O", "O", "O", "O", "Zr", "Zr", "Zr", "Zr", "Zr", "Zr", "Zr", "Zr", "Zr", "Zr", "Ti", "Ti", "Ti", "Sr", "Sr", "Sr", "Sr", "Sr", "Sr", "Sr", "Sr", "Sr", "Sr", "Sr", "Sr", "Sr"], "cell": [[5.74, 0.0, 0.0], [0.0, 5.74, 0.0], [0.016016, -0.025451, 49.563602]], "positions": [[1.2473, 1.600098, 49.224061], [1.163727, 1.704465, 8.158595], [1.167591, 1.699815, 16.5506], [4.033727, 1.165535, 8.65754], [4.034456, 1.163029, 17.056197], [1.663452, 4.477204, 49.229339], [1.706273, 4.574465, 8.158595], [1.699907, 4.565326, 16.567877], [4.576273, 4.035535, 8.65754], [4.58326, 4.028435, 17.065537], [0.269103, -0.134936, 2.109196], [0.354771, 0.05165, 10.510085], [0.34672, 0.084312, 18.907576], [2.60065, 2.740042, 2.088405], [2.515229, 2.92165, 10.510085], [2.517278, 2.819711, 18.911475], [1.203647, 1.656555, 4.462991], [1.163727, 1.704465, 12.861574], [1.215836, 1.653138, 21.331111], [4.022501, 1.141582, 3.9891], [4.033727, 1.165535, 12.362629], [4.02583, 1.150345, 20.791357], [1.666813, 4.526999, 4.466418], [1.706273, 4.574465, 12.861574], [1.706188, 4.566345, 21.278088], [4.589342, 4.009127, 3.993139], [4.576273, 4.035535, 12.362629], [4.58606, 4.023812, 20.743353], [5.374815, 5.658862, 6.310952], [5.385229, 5.68835, 14.714119], [3.232988, 2.784183, 6.30648], [3.224771, 2.81835, 14.714119], [3.239154, 2.791302, 23.099103], [0.008583, 0.030899, 0.00337], [5.74, 0.0, 8.408068], [5.744153, 0.001065, 16.810551], [2.87, 2.87, 8.408068], [2.869044, 2.880608, 16.814584], [5.741924, 0.031151, 4.219886], [5.74, 0.0, 12.612102], [5.739198, -0.008957, 21.010084], [2.865457, 2.904399, 4.204226], [2.87, 2.87, 12.612102], [2.872727, 2.896451, 21.01391], [2.891021, 5.92723, 2.088731], [2.860022, 5.638461, 10.510085], [2.874734, 5.745126, 18.928476], [-0.019256, 3.04083, 2.09387], [0.009978, 2.768461, 10.510085], [0.005484, 2.772084, 18.889196], [2.87992, 0.149179, 6.305636], [2.879978, 0.101539, 14.714119], [5.725617, 3.013047, 6.305349], [5.730022, 2.971539, 14.714119], [5.741618, 2.929134, 23.093979], [1.185633, 1.699255, 24.909071], [1.169759, 1.700499, 33.018792], [1.175228, 1.693131, 41.152719], [4.055462, 1.188744, 25.443021], [4.035611, 1.152858, 33.544808], [4.03999, 1.1462, 41.677474], [4.01045, 1.125343, 0.163465], [1.732155, 4.600422, 24.952475], [1.716708, 4.567565, 33.039116], [1.721298, 4.560397, 41.172437], [4.548847, 4.071455, 25.516431], [4.582561, 4.019924, 33.565133], [4.587582, 4.012402, 41.69762], [4.609616, 3.983093, 0.171864], [0.37215, 0.100265, 27.202897], [0.374852, 0.071375, 35.335266], [0.378727, 0.064972, 43.469228], [2.528164, 2.901987, 27.288118], [2.544956, 2.909873, 35.401131], [2.549387, 2.905404, 43.530538], [1.393047, 1.561501, 29.492872], [1.395358, 1.557088, 37.610616], [1.397568, 1.555432, 45.73555], [4.175612, 1.380457, 29.002538], [4.17764, 1.369173, 37.122877], [4.177271, 1.35972, 45.245986], [1.572779, 4.348834, 29.468504], [1.579608, 4.343418, 37.596867], [1.585757, 4.339732, 45.722693], [4.353928, 4.164454, 28.979584], [4.36189, 4.155503, 37.109128], [4.368406, 4.148348, 45.23551], [5.367619, 5.705017, 23.080879], [5.376558, 5.64605, 31.251445], [5.382396, 5.641216, 39.384478], [5.385015, 5.634597, 47.520926], [3.209139, 2.814305, 31.18988], [3.212292, 2.802718, 39.318613], [3.226554, 2.793753, 47.435998], [5.732219, -0.014104, 25.148561], [5.74616, -0.009789, 33.291962], [5.750773, -0.016715, 41.428027], [2.875357, 2.882817, 25.205964], [2.87616, 2.860211, 33.291962], [2.881827, 2.853571, 41.421089], [2.870907, 2.904966, -0.051333], [5.745708, -0.009172, 29.224677], [5.748624, -0.013704, 37.359872], [5.750677, -0.01555, 45.496793], [2.873598, 2.862404, 29.241777], [2.878624, 2.856296, 37.359872], [2.883532, 2.853914, 45.476002], [2.887327, 5.620125, 27.266621], [2.891887, 5.601052, 35.389783], [2.894448, 5.595719, 43.521148], [5.727018, 2.740164, 27.279894], [5.734602, 2.746401, 35.393012], [5.740192, 2.740357, 43.525853], [2.838068, 0.177266, 23.100057], [2.862125, 0.116579, 31.198274], [2.86536, 0.111539, 39.329962], [2.866261, 0.121119, 47.451892], [0.016561, 2.973201, 31.196139], [0.022646, 2.96619, 39.326733], [0.03871, 2.976963, 47.457463]]}}, "run_times": ["r²SCAN relaxation of a strained layer in the DFT code, 4 runs (20 atoms): 29 to 100 s each on 16 vCPUs (AMD EPYC, Intel Xeon).", "r²SCAN bands and permittivity of a strained layer in the DFT code, 2 runs (20 atoms): 99 to 133 s each on 16 vCPUs (AMD EPYC, Intel Xeon).", "r²SCAN, HSE06, dielectric-dependent hybrid and spin–orbit levels of a strained layer in the DFT code, 2 runs (20 atoms): 241 to 272 s each on 16 vCPUs (AMD EPYC, Intel Xeon).", "r²SCAN relaxation of the superlattice (120 atoms): 360 s on 16 vCPUs (Intel Xeon)."]}